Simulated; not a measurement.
{"molecule": "FeS", "what": "How iron monosulfide ionises, takes up an electron and breaks into ions, in the gas", "formula": "FeS", "about": "Each species is calculated as one molecule in vacuum, in its lowest form found. Molecules are chosen to fill series, and some have never been made.", "series": ["The ions of MS, in the gas", "Ions by the loss of S from MS, in the gas"], "method": {"program": "PySCF 2.15.1, with density fitting. Our own code converges most of its orbitals, by direct minimisation, moves the atoms, and does some of its sums in a faster order.", "structures": "Relaxed in ωB97X-D3(BJ) and def2-TZVP (def2-SVP on C and H past 12 atoms), with core potentials beyond Kr, and with diffuse s and p functions for an anion. Differences of its forces gave the harmonic vibrations. Hirshfeld's charges and spins rest on spherical, spin-restricted Hartree–Fock atoms in their ground configurations, with fractional fillings.", "search": "A neutral's shapes, conformers and spins were searched with the learned potential OrbMol-v2, and then with DFT. Each ion was relaxed in its likely spins, first in def2-SVP, from the neutral's structure, from forms that the potential proposed and, with up to 8 atoms, from stretched and bent ones. It's the lowest form that any start reached, even if its bonds changed. Other isomers weren't searched for, and may lie lower.", "energies": "Differences of single points on those structures, with all electrons and scalar relativity (X2C), in x2c-TZVPPall with diffuse s, p and d functions (on H, x2c-TZVPall with a diffuse s). Each electronic state is the lowest found in ωB97X-D3(BJ), and the other methods start from it. Open shells are unrestricted, and so is a singlet where that was found to lower it. The main method is ωB97M-V, whose VV10 term is added after convergence, and B2GP-PLYP is a double hybrid. Each species has the spin that is lowest in ωB97M-V, unless all three other functionals put another lower. PBE0, and r²SCAN more so, tend to spread a hole or an extra electron too widely, which makes such ions too stable. An anion counts only if it holds its electron, in ωB97M-V and at its own structure, since the energy of one that doesn't depends on the basis.", "CCSD(T)": "On BHandHLYP's determinant of the same state, in x2c-QZVPPall with diffuse s to f functions (on H, x2c-TZVPPall with diffuse s and p). The empty orbitals are cut to the natural ones with fillings over about 10⁻⁴, and MP2 adds the rest. The valence is correlated, with the outer core of groups 1 to 12 and the filled d shell of groups 13 and 14. It isn't extrapolated to a complete basis.", "shared_terms": "Every method's value includes the same spin–orbit shift, from two-component X2C with Boettger's screening, in a split-valence basis, with 30% exact and 70% non-collinear Slater exchange, whose spin part is scaled where a transition metal's spin would otherwise change. In tests that scaling itself lowered a state by up to 0.14 eV (2% of an ionisation energy), and which states had it isn't recorded. The shift can also miss much of a degenerate level's lowering, which matters most in small radicals of heavy metals. Adiabatic values and thresholds are for 0 K, with the same unscaled zero-point energies. Vertical ones have none. An affinity is positive where the anion lies below the neutral."}, "checks_against_measurements": ["On 24 measured vertical ionisation energies of transition metals' compounds (d⁰ and d¹⁰ halides and oxides, metallocenes and two carbonyls), ωB97M-V is off by a mean of 0.22 eV (2.3%), which passes the limit of 5% that was set beforehand, as do its trends. It had no case like this one, so this counts as unchecked.", "On 23 measured adiabatic ionisation energies of transition metals' compounds (small oxides, carbonyls, Cp compounds and three monofluorides), ωB97M-V is off by a mean of 0.22 eV (2.9%), which passes the limit of 5% that was set beforehand, as do its trends. It had no case like this one, so this counts as unchecked.", "On 36 measured adiabatic electron affinities of transition metals' compounds (mostly oxides and carbonyls, with only two halides), ωB97M-V is off by a mean of 0.20 eV (9.8%), which passes the limit of 12% that was set beforehand, as do its trends. It had no case like this one, so this counts as unchecked.", "On 14 measured vertical detachment energies (two thirds of them of metal halides' closed-shell anions), ωB97M-V is off by a mean of 0.13 eV (2.7%), but that is too few to judge. It gave no value for 1 more. Its mean signed error is -2.0%, and its largest is 0.22 eV. Its differences between related molecules are 17% off, and 5 of the 5 that are clearly not zero have the right sign. The other methods' mean errors are PBE0-D3(BJ) 11.1% on 14, r²SCAN-D4 15.0% on 14, B2GP-PLYP-D3(BJ) 5.4% on 14, CCSD(T) 1.2% on 14.", "On 16 measured thresholds of dissociative ionisation (of halomethanes, three hydrides and three carbonyls), ωB97M-V is off by a mean of 0.25 eV (2.1%), which passes the limit of 3% that was set beforehand, as do its trends. It had no case like this one, so this counts as unchecked.", "Vertical affinities and the other thresholds have no check of their own."], "check_of_the_search": "120 of these molecules, of up to 25 atoms, were drawn at random and calculated again from other starts, with twice the search. Of 63 main-group ones, 59 kept their ionisation energies and adiabatic affinity within 0.05 eV (about 0.5% of an ionisation energy), and in 1 a value changed by over 0.2 eV or only one search found the ion. Of 57 with a transition metal, 54 kept their ionisation energies and adiabatic affinity within 0.05 eV (about 0.5% of an ionisation energy), and in none a value changed by over 0.2 eV or only one search found the ion.", "check_in_a_second_code": "Psi4 1.11 repeated ωB97M-V's single points for 56 small molecules drawn at random, from its own first guess and with no search for the electronic state. Of 99 adiabatic ionisation energies and affinities, 88 agree within 0.02 eV (about 0.2% of an ionisation energy, or 1% of an affinity), and 9 differ by over 0.1 eV. In 8 of those Psi4's total energies are the higher, as they would be if it stopped in a higher state. The median difference is 0.3 meV. ", "doubts": ["Some of these results are doubtful; see the notes after them."], "ionisation": {"vertical_ionisation_energy": {"eV": {"ωB97M-V": 8.17, "PBE0-D3(BJ)": 8.09, "r²SCAN-D4": 8.06, "B2GP-PLYP-D3(BJ)": 7.68, "CCSD(T)": 7.97}, "agreement": "They agree on its sign, and span 0.49 eV (6% of ωB97M-V's).", "of_which_eV": {"spin–orbit": 0.0}}, "adiabatic_ionisation_energy": {"eV": {"ωB97M-V": 8.16, "PBE0-D3(BJ)": 8.08, "r²SCAN-D4": 8.06, "B2GP-PLYP-D3(BJ)": 7.67, "CCSD(T)": 7.97}, "agreement": "They agree on its sign, and span 0.49 eV (6% of ωB97M-V's).", "of_which_eV": {"zero-point": 0.0, "spin–orbit": 0.0}}, "the_ion's_relaxation_from_the_neutral's_structure_in_ωB97M-V_eV": 0.0, "the_orbital_that_is_emptied_in_ωB97M-V": {"percent_on": {"Fe 3d": 100}, "rms_radius_Å": 0.8, "without_that_electron_it_is_a": "sextet"}}, "attachment": {"vertical_electron_affinity": {"eV": {"ωB97M-V": 1.65, "PBE0-D3(BJ)": 1.66, "r²SCAN-D4": 1.65, "B2GP-PLYP-D3(BJ)": 1.7, "CCSD(T)": 1.73}, "agreement": "They agree on its sign, and span 0.08 eV (5% of ωB97M-V's).", "of_which_eV": {"spin–orbit": 0.0}}, "adiabatic_electron_affinity": {"eV": {"ωB97M-V": 1.78, "PBE0-D3(BJ)": 1.79, "r²SCAN-D4": 1.73, "B2GP-PLYP-D3(BJ)": 1.86, "CCSD(T)": 1.84}, "agreement": "They agree on its sign, and span 0.13 eV (7% of ωB97M-V's).", "of_which_eV": {"zero-point": 0.0, "spin–orbit": 0.0}}, "anion's_vertical_detachment_energy": {"eV": {"ωB97M-V": 1.87, "PBE0-D3(BJ)": 1.87, "r²SCAN-D4": 1.84, "B2GP-PLYP-D3(BJ)": 1.98, "CCSD(T)": 1.95}, "agreement": "They agree on its sign, and span 0.14 eV (7% of ωB97M-V's).", "of_which_eV": {"spin–orbit": 0.0}}, "the_ion's_relaxation_from_the_neutral's_structure_in_ωB97M-V_eV": -0.13, "the_extra_electron's_orbital_in_the_relaxed_anion_in_ωB97M-V": {"percent_on": {"Fe 4s": 47, "S 3p": 25, "beyond the free atoms' filled and partly filled shells": 23}, "rms_radius_Å": 2.3, "without_that_electron_it_is_a": "quintet"}}, "breaking": {"a_threshold_is": "The least energy that an electron has to bring, for two parts at rest in their lowest forms. An ion can appear later than that, since no barrier or rate of breaking is calculated, and attachment happens only at the molecule's resonances, which aren't calculated either. A negative threshold means that the step gives out energy. To break a bond into neutrals or an ion pair, an electron usually has to excite the molecule first, which can take several eV more than the energy given. Only the breaks that are listed were calculated, and another, such as one within a ligand or the loss of H2 or HX, may need less.", "breaks": [{"parts": [{"species": "Fe", "name": "iron atom", "spins": {"Fe": "quintet", "Fe⁺": "sextet", "Fe⁻": "quartet"}, "in_ωB97M-V_eV": {"adiabatic ionisation energy": 8.07, "adiabatic electron affinity": 0.11}}, {"species": "S", "name": "sulfur atom", "spins": {"S": "triplet", "S⁺": "quartet", "S⁻": "doublet"}, "in_ωB97M-V_eV": {"adiabatic ionisation energy": 10.38, "adiabatic electron affinity": 2.13}}], "thresholds": [{"bond dissociation energy at 0 K": "FeS → Fe + S", "eV": {"ωB97M-V": 3.02, "PBE0-D3(BJ)": 3.38, "r²SCAN-D4": 3.91, "B2GP-PLYP-D3(BJ)": 2.85, "CCSD(T)": 3.05}, "agreement": "They agree on its sign, and span 1.06 eV (35% of ωB97M-V's).", "of_which_eV": {"zero-point": -0.03, "spin–orbit": -0.01}}, {"dissociative ionisation": "e⁻ + FeS → Fe⁺ + S + 2 e⁻", "eV": {"ωB97M-V": 11.09, "PBE0-D3(BJ)": 11.04, "r²SCAN-D4": 11.65, "B2GP-PLYP-D3(BJ)": 10.64, "CCSD(T)": 10.93}, "agreement": "They agree on its sign, and span 1.01 eV (9% of ωB97M-V's).", "of_which_eV": {"zero-point": -0.03, "spin–orbit": -0.01}, "dissociation_energy_of_FeS⁺_into_these_in_ωB97M-V_eV": 2.93}, {"dissociative ionisation": "e⁻ + FeS → Fe + S⁺ + 2 e⁻", "eV": {"ωB97M-V": 13.4, "PBE0-D3(BJ)": 13.78, "r²SCAN-D4": 14.28, "B2GP-PLYP-D3(BJ)": 13.11, "CCSD(T)": 13.3}, "agreement": "They agree on its sign, and span 1.17 eV (9% of ωB97M-V's).", "of_which_eV": {"zero-point": -0.03, "spin–orbit": 0.0}, "dissociation_energy_of_FeS⁺_into_these_in_ωB97M-V_eV": 5.24}, {"dissociative attachment": "e⁻ + FeS → Fe⁻ + S", "eV": {"ωB97M-V": 2.91, "PBE0-D3(BJ)": 3.15, "r²SCAN-D4": 3.44, "B2GP-PLYP-D3(BJ)": 2.78, "CCSD(T)": 3.13}, "agreement": "They agree on its sign, and span 0.66 eV (23% of ωB97M-V's).", "of_which_eV": {"zero-point": -0.03, "spin–orbit": -0.01}, "dissociation_energy_of_FeS⁻_into_these_in_ωB97M-V_eV": 4.69}, {"dissociative attachment": "e⁻ + FeS → Fe + S⁻", "eV": {"ωB97M-V": 0.89, "PBE0-D3(BJ)": 1.31, "r²SCAN-D4": 1.78, "B2GP-PLYP-D3(BJ)": 0.84, "CCSD(T)": 1.03}, "agreement": "They agree on its sign, and span 0.94 eV (106% of ωB97M-V's).", "of_which_eV": {"zero-point": -0.03, "spin–orbit": -0.02}, "dissociation_energy_of_FeS⁻_into_these_in_ωB97M-V_eV": 2.67}, {"ion pair": "e⁻ + FeS → Fe⁺ + S⁻ + e⁻", "eV": {"ωB97M-V": 8.96, "PBE0-D3(BJ)": 8.97, "r²SCAN-D4": 9.52, "B2GP-PLYP-D3(BJ)": 8.64, "CCSD(T)": 8.9}, "agreement": "They agree on its sign, and span 0.88 eV (10% of ωB97M-V's).", "of_which_eV": {"zero-point": -0.03, "spin–orbit": -0.02}}]}], "notes": ["In ωB97M-V the lowest dissociative ionisation here is e⁻ + FeS → Fe⁺ + S + 2 e⁻, at 11.09 eV. It's the lowest in the other methods too.", "In ωB97M-V the lowest dissociative attachment here is e⁻ + FeS → Fe + S⁻, at 0.89 eV. It's the lowest in the other methods too."]}, "structures": [{"species": "FeS", "spin": "quintet", "⟨S²⟩_in_ωB97M-V": 6.02, "spins_relaxed": ["singlet", "triplet", "quintet", "septet"], "electronic_energies_of_other_low_spins_over_this_one_eV": {"triplet": {"ωB97M-V": 0.52, "PBE0-D3(BJ)": 0.82, "r²SCAN-D4": 0.89, "B2GP-PLYP-D3(BJ)": 0.96, "note": "This is a mixture of spins (⟨S²⟩ is 2.95 in ωB97M-V), so the pure triplet's gap may differ much."}}, "starts_relaxed": {"by the learned potential": 32, "by DFT": 12}, "in_ωB97X-D3(BJ)": {"parts": [{"part": "Fe", "count": 1, "Hirshfeld_charge_e": 0.42, "Hirshfeld_spin": 3.56}, {"part": "S", "count": 1, "distances_Å": {"Fe–S": 2.001}, "Hirshfeld_charge_e": -0.42, "Hirshfeld_spin": 0.44}], "zero_point_energy_eV": 0.035, "harmonic_wavenumbers_cm⁻¹": "558", "atoms_Å": "Fe 0.000 0.000 0.000; S -0.002 0.821 1.825"}}, {"species": "FeS⁺", "spin": "sextet", "⟨S²⟩_in_ωB97M-V": 8.77, "spins_relaxed": ["doublet", "quartet", "sextet"], "electronic_energies_of_other_low_spins_over_this_one_eV": {"quartet": {"ωB97M-V": 0.04, "PBE0-D3(BJ)": 0.22, "r²SCAN-D4": 0.44, "B2GP-PLYP-D3(BJ)": 0.55, "note": "This is a mixture of spins (⟨S²⟩ is 4.58 in ωB97M-V), so the pure quartet's gap may differ much."}}, "starts_relaxed": {"by DFT": 9}, "in_ωB97X-D3(BJ)": {"parts": [{"part": "Fe", "count": 1, "Hirshfeld_charge_e": 0.87, "Hirshfeld_spin": 3.72}, {"part": "S", "count": 1, "distances_Å": {"Fe–S": 2.03}, "Hirshfeld_charge_e": 0.13, "Hirshfeld_spin": 1.28}], "zero_point_energy_eV": 0.03, "harmonic_wavenumbers_cm⁻¹": "488", "atoms_Å": "Fe 0.000 0.000 0.000; S 0.001 0.862 1.839"}}, {"species": "FeS⁻", "spin": "sextet", "⟨S²⟩_in_ωB97M-V": 8.76, "spins_relaxed": ["doublet", "quartet", "sextet"], "electronic_energies_of_other_low_spins_over_this_one_eV": {"quartet": {"ωB97M-V": -0.07, "PBE0-D3(BJ)": 0.15, "r²SCAN-D4": 0.12, "B2GP-PLYP-D3(BJ)": 0.17, "note": "This is a mixture of spins (⟨S²⟩ is 4.42 in ωB97M-V), so the pure quartet's gap may differ much."}}, "starts_relaxed": {"by DFT": 9}, "in_ωB97X-D3(BJ)": {"parts": [{"part": "Fe", "count": 1, "Hirshfeld_charge_e": -0.24, "Hirshfeld_spin": 4.63}, {"part": "S", "count": 1, "distances_Å": {"Fe–S": 2.108}, "Hirshfeld_charge_e": -0.76, "Hirshfeld_spin": 0.36}], "zero_point_energy_eV": 0.03, "harmonic_wavenumbers_cm⁻¹": "478", "atoms_Å": "Fe 0.000 0.000 0.000; S -0.037 0.849 1.929"}}], "notes_on_the_results": {"doubts": ["CCSD(T) is unsure, since its triples move it by 0.67 eV for e⁻ + FeS → Fe⁺ + S + 2 e⁻.", "The quartet of FeS⁺ lies too close to its sextet to be sure of its spin.", "The methods disagree on the spin of FeS⁻: the quartet is lower in ωB97M-V, by up to 0.07 eV. The relaxed FeS⁻ is taken as the sextet in every method.", "The methods disagree on the spin of Fe⁺: the quartet is lower in ωB97M-V, by up to 0.13 eV. The relaxed Fe⁺ is taken as the sextet in every method."]}, "run_times": ["search over shapes, conformers and spins, with the learned potential OrbMol-v2 (2 atoms): 9 s on 4 vCPUs (AMD EPYC).", "ωB97X-D3(BJ) relaxations of a neutral species, with its vibrations, and its single points in four functionals and with spin–orbit coupling, and its ions at that structure, its Hartree–Fock orbitals and its dipole in small fields, in PySCF, 3 runs (1 to 2 atoms): 23 to 394 s each on 4 vCPUs (AMD EPYC).", "CCSD(T) in a quadruple-zeta basis, in PySCF, 3 runs (2 atoms): 52 to 222 s each on 8 vCPUs (AMD EPYC).", "ωB97X-D3(BJ) relaxations of a cation, with its vibrations, and its single points in four functionals and with spin–orbit coupling, in PySCF, 3 runs (1 to 2 atoms): 10 to 231 s each on 4 vCPUs (AMD EPYC).", "ωB97X-D3(BJ) relaxations of an anion, with its vibrations, and its single points in four functionals and with spin–orbit coupling, in PySCF, 3 runs (1 to 2 atoms): 16 to 294 s each on 4 vCPUs (AMD EPYC).", "CCSD(T) in a quadruple-zeta basis, in PySCF, 6 runs (1 atoms): 6 to 33 s each on 4 vCPUs (AMD EPYC)."]}